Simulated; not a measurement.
{"formula": "Ti2O3", "space_group": "Immm", "property": "surface energy and band edges", "of": {"face": "(0 1 1)", "termination": "O, with Ti at 0.56 Å, O at 1.08 Å and Ti at 1.61 Å beneath it as cut"}, "method": {"name": "r²SCAN+U (U = 1.4 eV on Ti) on a slab", "program": "dft", "known_error": "Magnets with a gap are untested, and on ten faces of other crystals ionisation energies were on average 0.8 eV too low in r²SCAN and 0.4 eV off in HSE06, and up to 1.7 and 1.1 too low. No slab in those tests had a U."}, "notes": ["The slab was started in the crystal's magnetic order, and no other was tried at the face.", "The moments are sizes, for each element's outermost atoms, however deep those lie. Each is within a sphere whose radius is about 0.4 of its atom's shortest bond, so a change in that bond at the face changes the value by that alone.", "The cut breaks 12.6 Ti–O (1.97 Å) bonds per nm², for the two new faces together.", "The slab is bare and stoichiometric. A learned potential (PET-OMat) chose its cut and starting positions, from which r²SCAN+U relaxed it, with its middle held. A reconstruction may have been missed.", "The remaining notes are on the crystal's structure and ground state.", "r²SCAN+U can choose the wrong magnetic order, or give one to a crystal that really has none.", "A U can give moments to a compound with one d electron that really has none, as it does the metal SrVO₃, and VO₂, whose ions really pair."], "caution": "Some of these results are doubtful; see the notes after them.", "structure": {"cell": {"a": 3.062, "b": 3.835, "c": 9.599}, "sites": [["Ti", "4i", 0, 0, 0.147], ["O", "2b", 0, 0.5, 0.5], ["O", "4j", 0.5, 0, 0.3042]], "relaxed_in": "r²SCAN+U (U = 1.4 eV on Ti)", "starting_structure": "a calculated one from the Open Quantum Materials Database", "slab": {"atoms": 100, "thickness_A": 17.8, "surface_cell": {"a": 6.12, "b": 10.34, "gamma": 90.0}}}, "values": {"surface_energy_J_per_m2": 1.01, "ionisation_energy_eV": 3.6, "electron_affinity_eV": 2.89, "gap_at_face_eV": 0.71, "tensile_surface_stress_averaged_over_directions_N_per_m": 1.2, "outer_atoms_move_out_from_slab_middle_A": {"O": -0.1}, "moment_within_spheres_of_topmost_atoms_μB": {"Ti": 0.64}, "their_moment_within_spheres_in_the_crystal_μB": {"Ti": 0.64}}, "ground_state": {"method": "r²SCAN+U", "program": "dft", "energy_above_hull_meV_per_atom": 0, "magnetic_order": "antiferromagnetic"}, "notes_on_the_results": {"notes": ["A calculation of the band edges in HSE06 failed.", "The surface stress isn't converged with thickness: a thinner slab gives 0.9 N/m.", "In the slab's middle, the orbitals that have a U started from the crystal's own filling. Near its faces they went on from a thinner slab's, which had started from that too. The free atoms were slightly shaken. Some or all of the outer Ti ions ended in another filling than the crystal's. The outer ions' other fillings weren't searched, and one may lie lower."]}, "run_times": {"this_property": ["The learned potential PET-OMat, first guess at the structure, which DFT may not use (20 atoms): 10 s on 4 vCPUs (AMD EPYC).", "The learned potential PET-OMat, screening and relaxations of candidate slabs, 4 runs: from 48 s (at most 96 atoms, 1 face) to 5.5 min (at most 200 atoms, 8 faces) on 16 vCPUs (AMD EPYC), summing to 8.8 min.", "r²SCAN+U relaxation in a fixed cell, 9 runs (spin-polarised): from 72 s (20 atoms, 150 k-points, 5 steps) to 15 min (80 atoms, 12 k-points, cell with vacuum, 11 steps) on 16 vCPUs (AMD EPYC), summing to 68 min.", "r²SCAN+U single point, 12 runs (spin-polarised): from 12 s (20 atoms, 150 k-points) to 9.1 min (160 atoms, 16 k-points, cell with vacuum) on 16 vCPUs (AMD EPYC), summing to 31 min.", "r²SCAN+U single point with band energies, 3 runs (spin-polarised, cell with vacuum): from 5.4 min (100 atoms, 15 k-points, bands at 17 k-points) to 17 min (160 atoms, 16 k-points, bands at 16 k-points) on 16 vCPUs (AMD EPYC), summing to 31 min.", "r²SCAN+U single point with band energies, 2 runs (20 atoms, bands at 1 k-point, spin-polarised): 24 s (54 k-points) and 34 s (96 k-points) on 4 vCPUs (Intel Xeon).", "HSE06 single point with band energies (20 atoms, 54 k-points, bands at 2 k-points, spin-polarised): 47 s on 16 vCPUs (AMD EPYC).", "HSE06 single point, with its SCF unconverged, 4 runs (5 k-points, spin-polarised, cell with vacuum): from 13 min (80 atoms) to 38 min (100 atoms) on 32 vCPUs, summing to 1.9 h.", "HSE06 single point, with its SCF unconverged, 2 runs (60 atoms, 6 k-points, spin-polarised, cell with vacuum): 16 to 29 min each on 16 vCPUs (AMD EPYC).", "Together these used 109 vCPU-hours.", "These runs were for 3 cuts of its faces together."]}}